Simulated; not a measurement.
{"formula": "HfTa2Nb3", "space_group": "P4/mmm", "property": "relaxed structure and formation energy", "method": {"name": "r²SCAN", "program": "dft", "known_error": "On alloys and other crystals with few anions or none in our tests, it missed measured formation enthalpies by 0.05 eV per atom and volumes by 1.5% on average. Its competing phases and elements may have used any of our builds. Put on one zero, their energies agreed within 0.13 meV per atom in nine of ten, but about one magnetic run in fifty ended in another state."}, "notes": ["A learned potential took the relaxation's first steps, and DFT finished it. No distortion of lower symmetry was looked for, except any that an order of spins or orbitals brings, so the crystal may be unstable against one.", "The values with spin–orbit coupling rest on a further run, with no atom moved. All the others leave it out.", "The hull is built from a list of measured and predicted phases of these elements, in the same method. Most of those were relaxed by a learned potential and then loosely by DFT, which in a few left the potential's cell as it was.", "In our tests the cohesive energies of 22 transition metals missed by 0.4 eV per atom on average, and a compound carries its elements' errors in proportion.", "The states at the Fermi level are averaged over about 0.1 eV.", "A label such as Nb1 counts that element's sites, in the structure's order.", "The formation energy is relative to hcp Hf, bcc Ta and bcc Nb.", "Our list of phases has no other structure of this formula, so none was compared."], "structure": {"cell": {"a": 3.335, "c": 10.084}, "sites": [["Hf", "1a", 0, 0, 0], ["Ta", "2g", 0, 0, 0.3364], ["Nb", "1d", 0.5, 0.5, 0.5], ["Nb", "2h", 0.5, 0.5, 0.1825]], "relaxed_in": "r²SCAN", "before_relaxation": {"source": "a calculated one from the Alexandria database", "space_group": "P4/mmm", "cell": {"a": 3.348, "c": 10.098}, "sites": [["Hf", "1a", 0, 0, 0], ["Ta", "2g", 0, 0, 0.3355], ["Nb", "1d", 0.5, 0.5, 0.5], ["Nb", "2h", 0.5, 0.5, 0.1818]]}}, "values": {"formation_energy_eV_per_atom": 0.048, "energy_above_hull_meV_per_atom": 52, "cohesive_energy_eV_per_atom": 6.88, "band_gap_eV": 0.0, "states_at_fermi_level_per_eV_per_atom": 1.6, "unenhanced_sommerfeld_coefficient_mJ_per_K2_per_mol_of_atoms": 3.76, "density_g_per_cm3": 12.13, "volume_Å3_per_atom": 18.69, "magnetic_order": "none", "formation_energy_with_spin_orbit_eV_per_atom": 0.042, "band_gap_with_spin_orbit_eV": 0.0, "states_at_fermi_level_with_spin_orbit_per_eV_per_atom": 1.59, "dimensions_of_bonding": 3, "is_polar": false, "nearest_neighbours_Å": {"Ta–Nb": 2.82, "Hf–Nb": 2.99}, "neighbours": {"Hf": "8 Nb at 2.99 Å, 4 Hf at 3.33 Å and 2 Ta at 3.39 Å", "Ta": "8 Nb (4 at 2.82 and 4 at 2.88 Å), 5 Ta (1 at 3.30 and 4 at 3.33 Å) and 1 Hf at 3.39 Å", "Nb1": "8 Ta at 2.88 Å and 6 Nb (2 at 3.20 and 4 at 3.33 Å)", "Nb2": "4 Ta at 2.82 Å, 4 Hf at 2.99 Å and 5 Nb (1 at 3.20 and 4 at 3.33 Å)"}, "lowest_mixture_of_other_formulas": [{"formula": "Ta2Nb3", "space_group": "C2/m", "share_of_atoms": 0.833, "formation_energy_eV_per_atom": -0.005, "structure_is_by_analogy": true}, {"formula": "Hf", "share_of_atoms": 0.167}], "energy_above_that_mixture_meV_per_atom": 52}, "notes_on_the_results": {"notes": ["No lower state came from starting with parallel or opposed spins."]}, "run_times": {"relaxation_and_ground_state": ["The learned potential PET-MAD, first guess at the structure, which DFT may not use (6 atoms): 12 s on 4 vCPUs (AMD EPYC).", "r²SCAN single point, 20 runs: from 7 s (6 atoms, 288 k-points, light settings) to 29 s (12 atoms, 144 k-points, spin-polarised, light settings) on 4 vCPUs (AMD EPYC), summing to 4.6 min.", "r²SCAN relaxation (6 atoms, 324 k-points, 5 steps): 18 s on 4 vCPUs (AMD EPYC).", "r²SCAN single point with band energies (6 atoms, 392 k-points, bands at 196 k-points): 18 s on 4 vCPUs (AMD EPYC).", "r²SCAN single point with density of states (6 atoms, 144 k-points, 1,152-point k-mesh for the density of states): 9 s on 4 vCPUs (AMD EPYC).", "r²SCAN+SOC single point with density of states (6 atoms, 144 k-points, 1,152-point k-mesh for the density of states): 13 s on 16 vCPUs (AMD EPYC).", "Together these used 26 vCPU-minutes."]}}